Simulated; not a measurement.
{"step": "Ge• + H₂O → Ge–OH + H", "site": "a dangling bond on Ge, backed by three Ge", "place": "0.6 Å into the Ge from interface 1, the upper (001) face of Ge under HfO₂", "stack": "HfO₂ on Ge(001)", "series": ["a molecule that passivates one dangling bond and frees an H atom (at H94, a dangling bond on Ge, backed by three Ge) in a stack of HfO₂ on Ge(001), by the molecule", "the step X• + H₂O → X–OH + H (X is the site's own atom), at the dangling bonds in a stack of HfO₂ on Ge(001)"], "model": "The clean cell has 215 atoms and is 11.4 × 11.4 Å in the plane. It repeats 15 Å of Ge and 13 Å of amorphous HfO₂, with no vacuum. The cell is a periodic stack of 15 Å of Ge(001), at its own r²SCAN lattice in the plane, and 13 Å of amorphous HfO₂, of about 10.0 g/cm³. The channel's two faces have 24 Ge–O and 4 Ge–H bonds, and 2 Ge–Ge between their own atoms. The film has just enough oxygen to close every shell. The learned potentials NEP89 and PET-MAD melted the film and cooled it over about 160 ps, with restraints that kept the faces' chosen bonds, the layers and a small dipole, and kept it from crystallising. It was chosen from several such quenches for a clean gap and a weak field in the channel, in r²SCAN. r²SCAN made and undid 12 defects in it, to let it settle, and relaxed its atoms and its period. A real interface has many local structures, and this is only one model.", "method": "Plane-wave PAW DFT in our DFT code, with waves that fade out about a cutoff of 510 eV and end at 561, the one k-point (¼, ¼, ¼) and 0.01 eV of Gaussian smearing. A model of springs sketched routes for this step, with its possible partners and the sides from which they meet. A learned potential followed those, and proposed 4 routes. The meta-GGA r²SCAN took a single point at each one's top, and relaxed the ends of each, with all atoms free in a fixed lattice. It ran a climbing-image nudged elastic band of five inner images on 2 of them, and the one with about the lowest top is given, with a preference for the named bonds and for low ends. The screened hybrid HSE06 then relaxed that route's ends and band again. The values in the double range-separated hybrid HISS and the long-range corrected hybrid LC-ωPBE are single points on HSE06's structures. The values in r²SCAN+rVV10 and the GGA RPBE are single points on r²SCAN's structures. The periodic images of each stage's fitted dipole are removed by this study's own model of layered dielectrics. Every functional's start, top and end were solved with a search for lower electronic states. This is one step at one site of one model, and another mechanism can be lower. The energies have no vibrations, tunnelling or temperature.", "known_errors": "Against 10 measured activation energies of H₂'s reaction with dangling bonds and of the H's loss, with zero-point terms, HSE06 was 0.35 eV off on average (16% of their size). That missed our marks, but beat predicting no change between like cases. The others' mean misses were: HISS 0.36 eV (17%), r²SCAN 0.39 eV (18%). At the Si and Ge of a channel, its barriers counted from H₂ in the gas were on average 0.33 eV too low (21%), and its energies to free an H atom 0.48 eV too high (18%). Some of the measured barriers count from H₂ dissolved in the oxide, which could move that first error by 0.1 eV (6%) either way. Those are all in Si, SiGe, SiC or SiO₂, and no other material's, passivant's or step's energy was checked. In 162 cases drawn at random, a wider search from another seed found a top over 0.1 eV lower in r²SCAN for 11, by up to 1.05 eV (65% of its barrier). In 124 cases, VASP's r²SCAN barrier on the same structures differed by 0.01 eV on average (0.9%). A site alone was relaxed once from the clean stack's structure, with no search for lower forms. ", "notes": ["In HSE06 and r²SCAN the H that is given off ends bonded to O146, and not as a free atom.", "In HSE06 an atom over 5 Å away moves by over 0.4 Å between the ends, so the energies may include a change in the stack itself.", "The two paths differ in whether Hf119–O190, Hf128–O196, O150–Hf197, O150–Hf202, O151–Hf177, O111–Hf160, O116–Hf188 and Hf119–O148 change, so some of the functionals' spread may come from that.", "In HSE06 and HISS the end has an electron in the stack's own bands, or on atoms further from the site. Its energy then may depend on this thin cell, so no barrier or reaction energy uses it.", "In LC-ωPBE the end has spin or a change of bonds elsewhere in the stack. Its energy then depends on this thin cell, so no barrier or reaction energy uses it."], "conventions": "The reaction energy is the end's less the start's. Each is this route's own local minimum, with the reactants or the products side by side, and their lowest form can lie well under it. Atoms keep their numbers in the clean stack, but for added ones and the site's own H, which follow those, and z runs across the layers. Each near atom is given in one periodic image, so a bond may cross the cell's edge. An IAO charge is an atom's charge in our DFT code's intrinsic atomic orbitals.", "bonds_in_HSE06": {"broken": ["Hf119–O125", "Hf119–O190", "Hf122–O216", "Hf128–O196", "O150–Hf197", "O150–Hf202", "O151–Hf177", "Hf153–O198", "O216–H218"], "formed": ["Ge83–O216", "O111–Hf160", "O116–Hf188", "O125–Hf202", "O146–H218"]}, "barrier_eV": {"HSE06": 0.8, "HISS": 0.92, "r²SCAN": 0.79, "r²SCAN+rVV10": 0.76, "RPBE": 0.63}, "reverse_barrier_eV": {"r²SCAN": 0.11, "r²SCAN+rVV10": 0.11, "RPBE": 0.08}, "reaction_energy_eV": {"r²SCAN": 0.68, "r²SCAN+rVV10": 0.66, "RPBE": 0.55}, "agreement_of_the_functionals": {"spread_of_the_barrier": "0.45 eV, or 56% of HSE06's barrier", "all_give_the_reaction_energy_one_sign": true}, "paths": {"HSE06": {"distance_along_it_angstrom": [0.0, 0.98, 1.94, 3.2, 4.15, 5.06, 6.19], "uncorrected_energy_eV": [0.0, 0.05, 0.14, 0.49, 0.9, 0.72, 0.62], "lengths_angstrom": {"Ge83–O216": [3.28, 3.29, 3.22, 2.69, 2.04, 1.83, 1.79], "O111–Hf160": [2.96, 2.94, 2.76, 2.72, 2.75, 2.64, 2.5], "O116–Hf188": [3.04, 3.01, 3.01, 2.96, 2.9, 2.88, 2.74], "Hf119–O125": [2.38, 2.79, 2.93, 2.97, 3.07, 3.09, 3.09], "Hf119–O190": [2.6, 2.98, 3.2, 3.26, 3.29, 3.32, 3.3], "Hf122–O216": [2.28, 2.29, 2.38, 3.05, 3.31, 3.73, 4.2], "O125–Hf202": [2.87, 2.51, 2.35, 2.31, 2.26, 2.23, 2.22], "Hf128–O196": [2.36, 2.52, 2.85, 2.85, 2.81, 2.81, 2.9], "O146–H218": [2.07, 2.01, 2.01, 1.91, 1.19, 0.99, 0.98], "O150–Hf197": [2.64, 2.78, 3.1, 3.09, 3.14, 3.26, 3.46], "O150–Hf202": [2.43, 2.66, 2.94, 2.97, 2.99, 3.07, 3.14], "O151–Hf177": [2.27, 2.51, 2.82, 2.88, 2.89, 2.92, 2.92], "Hf153–O198": [2.4, 2.86, 2.96, 2.97, 3.0, 3.03, 3.08], "O216–H218": [0.97, 0.97, 0.97, 0.97, 1.24, 1.8, 2.02]}}, "r²SCAN": {"distance_along_it_angstrom": [0.0, 0.54, 1.52, 2.22, 3.04, 3.79, 4.25], "uncorrected_energy_eV": [0.0, -0.01, 0.16, 0.29, 0.53, 0.87, 0.8], "lengths_angstrom": {"Ge83–O216": [3.27, 3.27, 3.22, 3.02, 2.5, 2.01, 1.89], "Hf119–O125": [2.41, 2.57, 2.69, 2.78, 2.87, 3.02, 3.04], "Hf119–O148": [2.85, 2.67, 2.53, 2.5, 2.52, 2.49, 2.52], "Hf122–O216": [2.28, 2.27, 2.33, 2.53, 3.12, 3.26, 3.43], "O125–Hf202": [2.85, 2.81, 2.72, 2.61, 2.56, 2.46, 2.42], "O146–H218": [2.07, 2.07, 2.15, 2.08, 1.83, 1.18, 1.0], "Hf153–O198": [2.45, 2.85, 2.93, 2.95, 2.92, 2.9, 2.9], "O216–H218": [0.98, 0.98, 0.97, 0.97, 0.98, 1.26, 1.68]}}}, "hydrogen's_vibrations_in_r²SCAN": {"moving_atoms_with_all_others_held": ["H218"], "harmonic_modes_per_cm": {"start": [652, 1122, 3463], "top": ["543i", 1324, 1464], "end": [763, 1154, 2914]}, "zero_point_energy_to_add_eV": {"barrier": {"H": -0.152, "D": -0.107}, "reverse_barrier": {"H": -0.127, "D": -0.09}, "reaction_energy": {"H": -0.025, "D": -0.018}}}, "rates": {"about": "Estimates as (kT/h) exp(−barrier/kT), with any zero-point term above, and with no entropy or tunnelling. They are for atoms that already lie as at that end, so the supply of a reactant isn't in them. A barrier under 0.15 eV has none, nor has a path with no top between its ends, or an end that is held or that lies over a dip. The isotope ratio is from the harmonic partition functions of the modes above. An error of 0.1 eV is a factor of 18 at 125 °C, and of 6 at 400 °C.", "forward at 125 °C": {"log10_per_second": {"HSE06": 4.7, "HISS": 3.2, "r²SCAN": 4.8, "r²SCAN+rVV10": 5.2, "RPBE": 6.9}, "spread_in_decades": 5.7, "rate_over_that_with_D_for_every_moving_H": 4.1}, "forward at 400 °C": {"log10_per_second": {"HSE06": 8.3, "HISS": 7.4, "r²SCAN": 8.4, "r²SCAN+rVV10": 8.6, "RPBE": 9.6}, "spread_in_decades": 3.4, "rate_over_that_with_D_for_every_moving_H": 2.5}}, "electrons_in_HSE06": {"gap of Ge, eV": 0.67, "start": {"iao_charges": {"O216": -0.69, "H217": 0.37, "H218": 0.4, "Ge83": 0.07}, "hirshfeld_spins": {"Ge83": 0.46}, "localised orbitals over the valence edge of Ge": [{"eV": -0.57, "spin": "up", "filling": 1.0, "largest_shares": {"Ge83": 0.29, "Ge73": 0.05}}, {"eV": 0.52, "spin": "down", "filling": 0.0, "largest_shares": {"Ge83": 0.28, "Ge86": 0.06, "Ge73": 0.06, "Ge80": 0.05}}]}, "top": {"iao_charges": {"O216": -0.72, "H217": 0.38, "H218": 0.35, "Ge83": 0.28}, "hirshfeld_spins": {"Ge83": 0.29, "Ge80": 0.12, "O216": 0.08}, "localised orbitals over the valence edge of Ge": [{"eV": 0.2, "spin": "up", "filling": 1.0, "largest_shares": {"Ge83": 0.22, "Ge80": 0.14, "O216": 0.06, "Ge72": 0.04}}]}, "end": {"iao_charges": {"O216": -0.77, "H217": 0.37, "H218": 0.38, "Ge83": 0.45}, "hirshfeld_spins": {"Ge30": 0.03, "Ge19": 0.03, "Ge64": 0.03, "Ge49": 0.03}}}, "ends_in_HSE06": {"start": [{"atom": "O216", "bonds_angstrom": {"H218": 0.972, "H217": 0.987, "Hf122": 2.285}, "bond_angles_degrees": [99.6, 106.3, 116.9]}, {"atom": "H217", "bonds_angstrom": {"O216": 0.987}}, {"atom": "H218", "bonds_angstrom": {"O216": 0.972}}, {"atom": "Ge83", "bonds_angstrom": {"Ge80": 2.448, "Ge73": 2.484, "Ge86": 2.528}, "bond_angles_degrees": [103.6, 106.5, 108.0]}], "end": [{"atom": "O216", "bonds_angstrom": {"H217": 0.971, "Ge83": 1.791}, "bond_angles_degrees": [111.4]}, {"atom": "H217", "bonds_angstrom": {"O216": 0.971}}, {"atom": "H218", "bonds_angstrom": {"O146": 0.975}}, {"atom": "Ge83", "bonds_angstrom": {"O216": 1.791, "Ge73": 2.427, "Ge86": 2.459, "Ge80": 2.474}, "bond_angles_degrees": [92.2, 97.1, 110.4, 110.6, 113.7, 131.6]}]}, "near_atoms_in_HSE06_angstrom": {"start": {"H218": [0.19, -0.28, -0.56], "O146": [-0.21, -0.22, 1.47], "O216": [-0.02, -1.16, -0.93], "H217": [0.82, -1.52, -1.28], "O174": [0.91, 1.85, 0.19], "Hf197": [1.54, 0.68, 1.8], "Hf122": [-0.89, -2.16, 0.93], "O97": [-2.6, -0.59, -1.58], "Ge83": [-0.01, 1.46, -2.92], "O211": [2.81, -0.36, 0.62], "O115": [1.22, -2.55, 1.11], "O113": [-2.37, 1.58, 1.38], "O175": [-2.64, -0.98, 1.29], "Hf139": [-3.32, 0.53, -0.11], "O120": [-2.19, 2.27, -0.91], "Hf205": [-0.83, 3.0, 0.55], "Hf202": [-1.61, 0.36, 2.88], "Ge86": [-1.74, -0.38, -3.08], "O125": [-0.58, -2.3, 3.08], "O89": [2.06, -2.32, -2.05], "O150": [-0.33, 2.4, 2.54], "Hf137": [3.14, -2.38, 0.27], "O169": [-2.55, -3.2, -0.08], "Hf203": [2.48, 3.2, -0.15], "O198": [-0.23, 0.3, 4.35], "O181": [3.67, 1.93, -1.17], "O92": [0.24, -4.29, -1.22], "O151": [-0.8, -4.16, 1.33], "Ge81": [0.9, -3.65, -2.68], "O93": [4.12, -0.87, -1.37], "Ge82": [3.25, -1.12, -2.84], "Ge73": [1.94, 0.53, -4.15], "Ge78": [-0.69, -2.34, -4.13], "Ge80": [-0.82, 3.36, -4.23], "O116": [2.49, 4.62, 1.34], "Hf177": [0.95, -5.34, 0.51], "O190": [1.3, -4.82, 2.52], "Hf153": [-1.02, -1.81, 5.19], "Hf119": [-1.12, -4.59, 3.44], "O196": [-4.55, -4.71, 0.66], "Hf160": [-3.87, 0.87, 5.17], "Hf188": [4.73, -5.19, -0.02], "Hf128": [-4.93, -4.77, 2.99], "O111": [5.5, 1.07, 7.36]}, "top, those over 0.1 Å from the start": {"H218": [0.0, 0.0, 0.0], "O146": [-0.18, -0.13, 1.17], "O216": [0.43, -0.13, -1.16], "H217": [1.38, -0.12, -0.98], "O174": [1.0, 2.0, 0.35], "Hf197": [1.67, 0.66, 1.73], "Hf122": [-0.95, -2.18, 1.05], "O97": [-2.35, -0.65, -1.4], "Ge83": [0.07, 1.2, -2.65], "O211": [2.86, -0.35, 0.49], "O115": [1.14, -2.5, 1.02], "O113": [-2.23, 1.57, 1.45], "Hf139": [-3.22, 0.54, -0.05], "Hf205": [-0.77, 3.15, 0.53], "O125": [-0.69, -1.78, 3.13], "O89": [2.21, -2.38, -2.06], "O150": [-0.35, 2.95, 2.48], "Hf137": [3.15, -2.38, 0.12], "Hf203": [2.61, 3.18, -0.21], "O198": [-0.15, 0.81, 4.19], "O181": [3.7, 1.88, -1.28], "O151": [-0.94, -4.0, 1.8], "O93": [4.22, -0.87, -1.46], "Ge82": [3.32, -1.17, -2.92], "Ge80": [-0.7, 3.29, -4.04], "O116": [2.69, 4.62, 1.24], "Hf177": [1.14, -5.39, 0.36], "O190": [1.55, -4.79, 2.3], "Hf119": [-1.46, -4.7, 3.64], "O196": [-4.52, -4.69, 0.36], "Hf128": [-5.01, -4.79, 3.12], "O111": [5.52, 1.06, 7.19]}, "end, those over 0.1 Å from the start": {"H218": [-0.21, 0.29, 0.28], "O146": [-0.14, -0.15, 1.15], "O216": [0.65, 0.74, -1.49], "H217": [1.6, 0.92, -1.4], "O174": [0.99, 2.08, 0.64], "Hf197": [1.76, 0.61, 1.74], "Hf122": [-0.99, -2.19, 1.04], "O97": [-2.1, -0.64, -1.27], "Ge83": [0.06, 1.16, -3.13], "O211": [2.93, -0.38, 0.5], "O115": [1.1, -2.5, 1.01], "O113": [-2.17, 1.57, 1.5], "O175": [-2.63, -0.94, 1.44], "Hf139": [-3.18, 0.53, 0.0], "O120": [-2.26, 2.26, -0.82], "Hf205": [-0.8, 3.18, 0.6], "Hf202": [-1.63, 0.26, 2.99], "Ge86": [-1.76, -0.49, -3.0], "O125": [-0.69, -1.74, 3.13], "O150": [-0.45, 3.14, 2.56], "Hf137": [3.09, -2.39, 0.1], "Hf203": [2.59, 3.18, -0.15], "O198": [-0.13, 0.87, 4.17], "O181": [3.53, 1.8, -1.27], "O151": [-0.98, -3.98, 1.82], "O93": [4.22, -0.87, -1.51], "Ge82": [3.27, -1.18, -2.93], "Ge73": [1.99, 0.39, -4.37], "Ge80": [-0.77, 3.3, -4.07], "O116": [2.74, 4.66, 1.24], "Hf177": [1.12, -5.4, 0.36], "O190": [1.52, -4.81, 2.31], "Hf153": [-1.07, -1.85, 5.26], "Hf119": [-1.49, -4.68, 3.66], "O196": [-4.57, -4.74, 0.31], "Hf160": [-3.96, 0.85, 5.29], "Hf128": [-5.02, -4.79, 3.17], "O111": [5.62, 1.07, 7.04]}}, "other_routes_in_r²SCAN": ["Its top lies 1.59 eV under the given one's, and in it Ge83–O216 doesn't change as named."], "run_times": ["r²SCAN relaxation in our DFT code (215 atoms): 202 s on 16 vCPUs (AMD EPYC).", "r²SCAN single point with a search for lower states in our DFT code, 5 runs (214 to 217 atoms): 186 to 382 s each on 32 vCPUs (AMD EPYC, Intel Xeon).", "sketches of the reaction's routes from a model of springs: 6 s on 2 vCPUs (AMD EPYC).", "searches for saddles and their ends with a learned potential, and not DFT (217 atoms): 187 s on one shared H100.", "r²SCAN single point in our DFT code, 4 runs (217 atoms): 152 to 557 s each on 16 vCPUs (AMD EPYC, AMD EPYC 9755, Intel Xeon).", "r²SCAN relaxation of a reaction's end in our DFT code, 9 runs (214 to 217 atoms): 304 to 6,054 s each on 16 vCPUs (AMD EPYC, Intel Xeon).", "r²SCAN elastic band in our DFT code, 2 runs (217 atoms): 3,015 to 6,358 s each on 32 vCPUs (AMD EPYC, Intel Xeon).", "HSE06 relaxation in our DFT code (215 atoms): 27 s on one H200.", "HSE06 single point with a search for lower states in our DFT code, 2 runs (214 to 215 atoms): 53 to 64 s each on one H200.", "HSE06 relaxation of a reaction's end in our DFT code (217 atoms): 1,024 s on 32 vCPUs (Intel Xeon).", "HSE06 relaxation of a reaction's end in our DFT code (217 atoms): 106 s on one H100.", "HSE06 elastic band in our DFT code (217 atoms): 452 s on one H100.", "HSE06 single point with a search for lower states in our DFT code, 3 runs (217 atoms): 63 to 83 s each on one H100.", "HSE06 relaxation of a reaction's end in our DFT code (214 atoms): 39 s on one H200.", "HISS single point with a search for lower states in our DFT code, 3 runs (217 atoms): 75 to 100 s each on one H100.", "HISS single point with a search for lower states in our DFT code, 2 runs (214 to 215 atoms): 69 to 97 s each on one H200.", "RPBE single point with a search for lower states in our DFT code, 5 runs (214 to 217 atoms): 149 to 263 s each on 32 vCPUs (AMD EPYC, Intel Xeon).", "r²SCAN+rVV10 single point with a search for lower states in our DFT code, 5 runs (214 to 217 atoms): 196 to 604 s each on 32 vCPUs (AMD EPYC, Intel Xeon).", "LC-ωPBE single point with a search for lower states in our DFT code, 3 runs (217 atoms): 129 to 387 s each on one H100.", "LC-ωPBE single point with a search for lower states in our DFT code, 2 runs (214 to 215 atoms): 118 to 123 s each on one H200.", "r²SCAN displacements of hydrogen in our DFT code, 3 runs (217 atoms): 748 to 1,172 s each on 16 vCPUs (AMD EPYC, Intel Xeon)."]}